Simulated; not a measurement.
{"formula": "KLaTe2", "space_group": "R-3m", "property": "Bader charges", "method": {"name": "r²SCAN+rVV10, with Bader's analysis of the density", "program": "our DFT code", "known_error": "In our tests on over 100 crystals, our DFT code's and VASP's mean charges of an element differed by 0.01 e in the median, and by about 0.3 e at most, in perchlorates, where our DFT code's match a calculation with all the electrons."}, "notes": ["A Bader charge is not an oxidation state: in a salt it's usually smaller, and in an alloy it also counts how the atoms share the space.", "Our own script averages the atoms' charges, and gives any maximum of the density on a bond between two like atoms of a non-metal or metalloid to those atoms.", "The values leave out spin–orbit coupling.", "The remaining notes are on the crystal's structure and ground state.", "The gap in r²SCAN+rVV10 is typically 20 to 30% too narrow, by our tests.", "With spin–orbit coupling a gap in r²SCAN+rVV10 is usually too narrow, so it needn't be nearer the real one than the gap without."], "values": {"mean_charges_e": {"K": 0.8, "La": 1.76, "Te": -1.28}, "mean_basin_volumes_Å3": {"K": 22.6, "La": 23.9, "Te": 53.5}}, "structure": {"cell": {"a": 4.686, "c": 24.219}, "sites": [["K", "3a", 0, 0, 0], ["La", "3b", 0, 0, 0.5], ["Te", "6c", 0, 0, 0.2402]], "relaxed_in": "r²SCAN+rVV10", "starting_structure": "a measured one from the Crystallography Open Database"}, "ground_state": {"method": "r²SCAN+rVV10", "program": "our DFT code", "energy_above_hull_meV_per_atom": 0, "magnetic_order": "none"}, "run_times": {"this_property": ["Our DFT code, r²SCAN+rVV10 single point with Bader charges (4 atoms, 256 k-points): 8 s on 4 vCPUs (AMD EPYC)."]}}